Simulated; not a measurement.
{"formula": "Sr2SnO4", "space_group": "Cmce", "property": "point defect", "of": {"defect": "Cl on O's site", "site": ["O", "8f", 0, 0.1628, 0.0466]}, "method": {"name": "r²SCAN supercell at one k-point, searched from several starting structures in PBEsol, relaxed in VASP, given its energies by single points in our DFT code, corrected for its size, and set against HSE06's band edges", "program": "VASP 6.6.1 for the supercells' structures, with our DFT code for their energies, our DFT code for the band edges and the permittivity, and pydefect 0.10.1 for the correction", "known_error": "Twenty donors' levels were 0.15 eV from measured ones on average, but the seven deeper than 0.1 eV were 0.4 off and the worst 1.4; formation energies were 0.5 eV off for Schottky and Frenkel pairs, nearly all in halides, and a like calculation of neutral oxygen vacancies was 0.8 eV off. All those tests but the oxygen vacancies' had VASP's energies for the supercells, and not our DFT code's. The cells weren't relaxed again in our DFT code, which would usually change the energies only slightly."}, "notes": ["The remaining notes are on the crystal's structure and ground state.", "The gap in r²SCAN is typically 20 to 30% too narrow, by our tests."], "caution": "Some of these results are doubtful; see the notes after them.", "structure": {"cell": {"a": 5.719, "b": 12.534, "c": 5.806}, "sites": [["Sr", "8f", 0, 0.1469, 0.4873], ["Sn", "4a", 0, 0, 0], ["O", "8e", 0.25, 0.4834, 0.25], ["O", "8f", 0, 0.1628, 0.0466]], "relaxed_in": "r²SCAN", "starting_structure": "a calculated one from the Materials Project"}, "values": {"host_band_gap_eV": 4.61, "stable_charges": null, "transition_levels": [{"charges": "+1/0", "above_valence_band_eV": null, "below_conduction_band_eV": null}, {"charges": "0/-1", "above_valence_band_eV": null, "below_conduction_band_eV": null}], "formation_energy_with_fermi_level_at_valence_band_top_eV": {"+1": -1.52, "0": null, "-1": 7.31}, "formation_energy_with_fermi_level_in_mid_gap_eV": 0.79, "growth_for_these_energies": {"favours_the_defect": "most", "chemical_potentials_from_elements_at_0_K_eV": {"Cl": -2.9, "O": -3.17}, "in_equilibrium_with": ["elemental Sn", "solid Sr₄OCl₆ from the Materials Project", "solid SrSnO₃ from the Materials Project"]}, "unpaired_electrons": {"+1": 0, "0": 1, "-1": 0}}, "ground_state": {"method": "r²SCAN", "program": "our DFT code", "energy_above_hull_meV_per_atom": 0, "magnetic_order": "none"}, "notes_on_the_results": {"notes": ["Charges from +1 to −1 were calculated, in a supercell of 84 atoms whose images lie 11.6 Å apart. There, at one mean-value k-point, away from Γ, VASP relaxed ten defect structures with PBEsol, and then, with r²SCAN, the best at each charge that the defect held. A relaxation stops, often at its first step in the second functional, once it is predicted to gain under 4 meV more in the first or 8 meV in the second, and that gain is counted. One that runs out of steps may have up to 50 meV left. The size correction (after Kumagai and Oba) uses a static permittivity of 11 to 28 by axis. Of two sites it is on the one that is lowest at a charge of +1, by 1.44 eV in PBEsol. Its other charges were started only there, and on another site its levels may differ.", "Aligned by the mean electrostatic potential, HSE06's valence-band top lies 0.77 eV below r²SCAN's, and its conduction-band bottom 0.15 eV above r²SCAN's, whose gap is 3.68 eV with the supercell's settings. These values leave out spin–orbit coupling, which hardly changes the ground state's gap. Unless it is said below, a deep level stays put while those edges move, so its depth changes by that edge's shift.", "The formation energies and levels are from single points in our DFT code with r²SCAN, at the same k-point, on the structures that VASP relaxed: the perfect cell's and the defect's at charges of +1, 0 and −1, and also as the trapped electron distorts it. The elements' energies are our DFT code's too, as the chemical potentials are. The structures, the spins, the orbitals that decide which states count and the relaxation that follows a capture are VASP's. So are r²SCAN's own gap and band edges above.", "The charges' crossing (+1/−1) lies 4.41 eV above the valence-band top.", "At a charge of +1, it has 1 Sn at 2.55 Å, 5 Sr at 2.62 to 3.36 Å and 2 O at 3.00 Å, where O had 1 Sn at 2.06 Å, 5 Sr at 2.41 to 3.25 Å and 2 O at 2.89 Å. At a charge of −1, it has 5 Sr at 2.65 to 3.09 Å, 3 O at 2.94 to 3.00 Å and 1 Sn at 3.12 Å, where O had 1 Sn at 2.06 Å, 5 Sr at 2.41 to 3.25 Å and 3 O at 2.90 Å, and one O atom has moved 1.6 Å away from the defect's site. At a charge of 0 the defect has the localised electron. 32% of its orbital is on one Sn. The Sn's 5 bonds to O, of 1.97 to 2.04 Å, lengthen by between 0.02 and 0.08 Å, and its bond to Cl, of 2.55 Å, lengthens by 0.12 Å.", "The following capture's numbers are only for information, and aren't settled, since the energy of one of its two charges isn't. At a charge of 0 the defect can capture a hole from the valence-band top, which frees 4.32 eV. The atoms then move, by 2.1 amu^½ Å in mass-weighted distance, and give 0.86 eV to phonons, so the emission peaks at 3.46 eV. Of that relaxation, 0.33 eV is the correction for the cell's size, mostly for the ions' polarisation beyond it. The motion and its forces are only those within the cell. By the forces that set off that motion, the phonons' mean energy is 71 meV, and so the Huang–Rhys factor is 12. That makes the band 0.58 eV wide at half its height in the cold, and 0.62 eV at 300 K. The two states' parabolas cross 3.5 eV up, which is the classical barrier to capture without light. Any error in HSE06's gap passes into these energies.", "At a charge of −1 the extra electrons spread widely from each of the search's usual starting structures that settled in PBEsol, whose conduction band lies too low. So four distorted starting structures were relaxed again at a k-point where that band lies 0.44 eV higher. The lowest structure that kept those electrons localised was relaxed in r²SCAN at the usual k-point, and kept them there too.", "At a charge of 0 the electron is loosely trapped. In our tests such ones came out up to 1.1 eV deeper than in HSE06, so that charge's energy and levels aren't settled.", "These numbers aren't settled, and are only for information. The charges that came out stable are +1, 0 and −1. With the Fermi level at the valence-band top, the formation energy came out at 2.80 eV at a charge of 0. A localised carrier's energy is from an orbital of the distorted cell without it, and moves with its band edge from r²SCAN to HSE06. Counted from the valence-band top, the runs put the level (+1/0) at 4.32 eV and the level (0/−1) at 4.51 eV.", "Cl₂ and O₂ are taken as no richer than at 1000 K and 1 bar, and all else is at 0 K. With the Fermi level less than 1.52 eV above the valence-band top its energy is below zero, so it would form until it had pushed the Fermi level back.", "Only the nearest neighbours are listed, so longer bonds may be left out. HSE06 often makes so wide a gap too narrow, by a few tenths of an eV or, in the widest, by over 2 eV, so levels may lie further from one edge or both than is given, and one just inside the true gap may be missed. The edges' error also passes into the formation energies of charged states, and of those with a shallow or localised carrier.", "Another form of this crystal is 1 meV per atom lower, so this one may be unstable to a distortion that this supercell can't hold."]}, "run_times": {"this_property": ["Our DFT code, r²SCAN single point, 6 runs: from 7 s (14 atoms, 48 k-points) to 98 s (84 atoms, 1 k-point, spin-polarised) on 4 vCPUs, summing to 5.3 min.", "Our DFT code, HSE06 single point with band energies (14 atoms, 36 k-points, bands at 1 k-point): 25 s on 16 vCPUs (AMD EPYC).", "Our DFT code, r²SCAN single point with band energies, 2 runs (14 atoms, 90 k-points): 12 s (bands at 4 k-points) and 12 s (bands at 16 k-points) on 4 vCPUs.", "Our DFT code, r²SCAN DFPT Γ-point phonons, permittivity and Born charges with their ground state (14 atoms, 48 k-points, further k-points of its own for the field's response): 28 s on 16 vCPUs (AMD EPYC).", "pydefect, finite-size charge corrections, 14 runs: 2 to 4 s each on 4 vCPUs (AMD EPYC), summing to 33 s.", "Its runs, timed or not, include those on the perfect crystal, and any on an element, but not those behind its hull of competing phases."]}}